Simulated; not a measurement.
{"formula": "SrSeO4", "space_group": "P2_1/c", "property": "Seebeck coefficient against doping and temperature", "of": {"carriers": "electrons"}, "method": {"name": "Boltzmann equation at a constant relaxation time, on r²SCAN's bands with spin–orbit coupling", "program": "The DFT code and BoltzTraP2 26.3.1", "known_error": "In our only tests with gaps over 1 eV in r²SCAN, on three oxides and TiCoSb, whose gaps reach 2.2 eV, it fell short of all 14 measured coefficients, typically by a third."}, "notes": ["BoltzTraP2 interpolated the bands from 109 k-points that symmetry leaves distinct, and misses further points near the edges by about 2 meV.", "Each mass is that of one parabolic band with as many electrons and the same conductivity or Seebeck coefficient.", "The values without an axis are for grains of all orientations side by side. In so low a symmetry the axes are the conductivity's principal ones, which are found anew at each doping and temperature.", "While one sign of carrier conducts, the coefficient depends on how the relaxation time changes with energy, and not on its length. The second set of values has scattering in proportion to the density of states, which in doped crystals missed measurements by more, nearly always falling short, and sometimes had the wrong sign.", "The highest power factor is sought among the dopings of 10¹⁷ to 10²¹ per cm³ that give the coefficient the carriers' own sign, and leave the Fermi level within 0.5 eV of the gap.", "Doping only moves the Fermi level in the static crystal's bands, which is crude at 10²¹ per cm³. Phonon drag and polarons are left out, and whether the crystal can be so doped or so heated isn't calculated.", "The remaining notes are on the crystal's structure and ground state.", "The gap in r²SCAN is typically 20 to 30% too narrow, by our tests."], "caution": "Some of these results are doubtful; see the notes after them.", "values": {"net_doping_per_cm3": [1e+18, 1e+19, 1e+20, 1e+21], "seebeck_coefficient_microvolt_per_K": {"300 K": [-415, -223, -75, null], "600 K": [-506, -310, -134, null], "900 K": [-560, -363, -178, null]}, "seebeck_coefficient_with_scattering_by_density_of_states_microvolt_per_K": {"300 K": [-364, -178, -46, null], "600 K": [-454, -260, -91, null], "900 K": [-505, -309, -127, null]}, "seebeck_coefficient_by_axis_microvolt_per_K": {"best conducting": {"300 K": [-415, -224, -75, null], "600 K": [-506, -311, -134, null], "900 K": [-561, -364, -178, null]}, "second": {"300 K": [-415, -223, -75, null], "600 K": [-506, -310, -134, null], "900 K": [-561, -364, -179, null]}, "third": {"300 K": [-415, -223, -74, null], "600 K": [-506, -310, -133, null], "900 K": [-560, -362, -177, null]}}, "conductivity_over_relaxation_time_1e18_per_ohm_m_s": {"300 K": [0.05, 0.5, 4.7, null], "600 K": [0.048, 0.48, 4.5, null], "900 K": [0.045, 0.45, 4.3, null]}, "conductivity_over_relaxation_time_by_axis_1e18_per_ohm_m_s": {"best conducting": {"300 K": [0.052, 0.51, 4.9, null], "600 K": [0.049, 0.49, 4.7, null], "900 K": [0.047, 0.47, 4.5, null]}, "second": {"300 K": [0.052, 0.51, 4.8, null], "600 K": [0.049, 0.49, 4.7, null], "900 K": [0.047, 0.46, 4.5, null]}, "third": {"300 K": [0.047, 0.47, 4.4, null], "600 K": [0.045, 0.45, 4.3, null], "900 K": [0.043, 0.42, 4.0, null]}}, "fermi_level_above_the_conduction_band_bottom_eV": {"300 K": [-0.06, 0.01, 0.13, null], "600 K": [-0.17, -0.05, 0.12, null], "900 K": [-0.31, -0.13, 0.09, null]}, "conductivity_mass_in_electron_masses": {"300 K": [0.56, 0.56, 0.6, null], "600 K": [0.59, 0.59, 0.62, null], "900 K": [0.62, 0.62, 0.65, null]}, "seebeck_mass_in_electron_masses": {"300 K": [0.54, 0.54, 0.56, null], "600 K": [0.55, 0.55, 0.56, null], "900 K": [0.56, 0.56, 0.57, null]}, "highest_power_factor_over_relaxation_time_1e10_W_per_m_K2_s": {"300 K": 3.0, "600 K": 8.1, "900 K": 14}, "doping_at_that_power_factor_per_cm3": {"300 K": 4e+19, "600 K": 1e+20, "900 K": 2e+20}, "seebeck_coefficient_at_that_power_factor_microvolt_per_K": {"300 K": -132, "600 K": -136, "900 K": -141}, "gap_of_these_bands_eV": 4.67}, "structure": {"cell": {"a": 6.871, "b": 7.355, "c": 8.665, "beta": 127.03}, "sites": [["Sr", "4e", 0.1787, 0.1567, 0.2795], ["Se", "4e", 0.3085, 0.665, 0.1935], ["O", "4e", 0.1165, 0.6621, 0.6148], ["O", "4e", 0.1913, 0.5047, 0.2469], ["O", "4e", 0.3287, 0.6099, 0.0194], ["O", "4e", 0.4108, 0.2152, 0.1241]], "relaxed_in": "r²SCAN", "starting_structure": "a measured one from the Crystallography Open Database"}, "ground_state": {"method": "r²SCAN", "program": "dft", "energy_above_hull_meV_per_atom": 0, "magnetic_order": "none"}, "notes_on_the_results": {"notes": ["The bands have a gap of 4.67 eV, against a gap of 4.67 eV without spin–orbit coupling.", "Within 0.3 eV of their bottom, the conduction bands have minima at Γ (one valley).", "A null Seebeck coefficient at one doping is where the Fermi level would lie over 0.5 eV beyond the gap, which wasn't calculated."]}, "run_times": {"this_property": ["r²SCAN+SOC single point with band energies, 3 runs (24 atoms, 36 k-points): from 33 s (bands at 12 k-points) to 69 s (bands at 89 k-points) on 16 vCPUs (AMD EPYC), summing to 2.4 min.", "BoltzTraP2, band interpolation and Boltzmann transport (24 atoms, 19 bands, 109 irreducible k-points): 9 s on 4 vCPUs (AMD EPYC).", "BoltzTraP2, band interpolation and search for valleys (24 atoms, 19 bands, 109 irreducible k-points): 4 s on 4 vCPUs (AMD EPYC).", "Together these used 39 vCPU-minutes."]}}